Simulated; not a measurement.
{"formula": "Sr3ZnTa2O9", "space_group": "P-3m1", "property": "Seebeck coefficient against doping and temperature", "of": {"carriers": "holes"}, "method": {"name": "Boltzmann equation at a constant relaxation time, on r²SCAN's bands with spin–orbit coupling", "program": "The DFT code and BoltzTraP2 26.3.1"}, "notes": ["BoltzTraP2 interpolated the bands from 146 k-points that symmetry leaves distinct, and misses further points near the edges by about 3 meV.", "Each mass is that of one parabolic band with as many holes and the same conductivity or Seebeck coefficient.", "The values without an axis are for grains of all orientations side by side.", "While one sign of carrier conducts, the coefficient depends on how the relaxation time changes with energy, and not on its length. The second set of values has scattering in proportion to the density of states, which in doped crystals missed measurements by more, nearly always falling short, and sometimes had the wrong sign.", "Doping only moves the Fermi level in the static crystal's bands, which is crude at 10²¹ per cm³. Phonon drag and polarons are left out, and whether the crystal can be so doped or so heated isn't calculated.", "The remaining notes are on the crystal's structure and ground state.", "In a wide-gap oxide of Ti, V, Nb, Ta, Mo or W, the gap in r²SCAN is typically 0 to 15% below the measured edge of absorption, by our tests.", "With spin–orbit coupling a gap in r²SCAN is usually too narrow, so it needn't be nearer the real one than the gap without."], "caution": "Some of these results are doubtful; see the notes after them.", "structure": {"cell": {"a": 5.667, "c": 6.979}, "sites": [["Sr", "1a", 0, 0, 0], ["Sr", "2d", "1/3", "2/3", 0.3399], ["Zn", "1b", 0, 0, 0.5], ["Ta", "2d", "1/3", "2/3", 0.8228], ["O", "3e", 0.5, 0, 0], ["O", "6i", 0.1699, 0.8301, 0.6738]], "relaxed_in": "r²SCAN", "starting_structure": "a calculated one from the Materials Project"}, "values": {"net_doping_per_cm3": [1e+18, 1e+19, 1e+20, 1e+21], "seebeck_coefficient_microvolt_per_K": {"300 K": [692, 496, 311, 145], "600 K": [800, 602, 405, 214], "900 K": [846, 647, 449, 254]}, "seebeck_coefficient_with_scattering_by_density_of_states_microvolt_per_K": {"300 K": [487, 293, 130, 78], "600 K": [673, 475, 284, 136], "900 K": [760, 562, 366, 187]}, "seebeck_coefficient_by_axis_microvolt_per_K": {"a": {"300 K": [690, 494, 309, 144], "600 K": [800, 602, 404, 214], "900 K": [845, 647, 449, 254]}, "c": {"300 K": [696, 500, 314, 146], "600 K": [802, 604, 406, 215], "900 K": [846, 648, 450, 254]}}, "conductivity_over_relaxation_time_1e18_per_ohm_m_s": {"300 K": [0.027, 0.27, 2.6, 24], "600 K": [0.022, 0.22, 2.2, 21], "900 K": [0.018, 0.18, 1.8, 18]}, "conductivity_over_relaxation_time_by_axis_1e18_per_ohm_m_s": {"a": {"300 K": [0.028, 0.28, 2.7, 24], "600 K": [0.022, 0.22, 2.2, 21], "900 K": [0.019, 0.19, 1.9, 18]}, "c": {"300 K": [0.026, 0.26, 2.5, 23], "600 K": [0.021, 0.21, 2.1, 20], "900 K": [0.018, 0.18, 1.8, 17]}}, "fermi_level_below_the_valence_band_top_eV": {"300 K": [-0.11, -0.05, 0.01, 0.09], "600 K": [-0.32, -0.2, -0.08, 0.05], "900 K": [-0.55, -0.37, -0.19, 0.0]}, "conductivity_mass_in_electron_masses": {"300 K": [1.0, 1.0, 1.1, 1.2], "600 K": [1.3, 1.3, 1.3, 1.4], "900 K": [1.5, 1.5, 1.5, 1.6]}, "seebeck_mass_in_electron_masses": {"300 K": [4.7, 4.7, 5.1, 5.8], "600 K": [5.4, 5.4, 5.4, 5.4], "900 K": [5.1, 5.1, 5.1, 5.0]}, "highest_power_factor_over_relaxation_time_1e10_W_per_m_K2_s": {"300 K": 51, "600 K": 95, "900 K": 110}, "doping_at_that_power_factor_per_cm3": {"300 K": 9e+20, "600 K": 1e+21, "900 K": 1e+21}, "seebeck_coefficient_at_that_power_factor_microvolt_per_K": {"300 K": 150, "600 K": 214, "900 K": 254}, "gap_of_these_bands_eV": 3.73}, "ground_state": {"method": "r²SCAN", "program": "dft", "energy_above_hull_meV_per_atom": 0, "magnetic_order": "none"}, "notes_on_the_results": {"notes": ["The bands have a gap of 3.73 eV, against a gap of 3.89 eV without spin–orbit coupling.", "Within 0.3 eV of their top, the valence bands have maxima at A (one valley), at a point near k = (0.33, 0, 0.17) (6 valleys, 0.04 eV lower), at H (2 valleys, 0.08 eV lower), at H (2 valleys, 0.16 eV lower) and further off at other points. Here k is in the reciprocal axes of the conventional cell. Valleys with a barrier of under 15 meV between them count as one.", "The highest power factor is sought among the dopings of 10¹⁷ to 10²¹ per cm³ that give the coefficient the carriers' own sign, and leave the Fermi level within 0.5 eV of the gap. At 600 and 900 K it is still rising at one of those limits."], "on_the_method": {"known_error": "In our only tests with gaps over 1 eV in r²SCAN, on three oxides and TiCoSb, whose gaps reach 2.2 eV, it fell short of all 14 measured coefficients, typically by a third."}}, "run_times": {"this_property": ["r²SCAN+SOC single point with band energies, 2 runs (15 atoms, 4×4×4 k-mesh): 18 s (bands at 31 k-points) and 35 s (bands at 151 k-points) on 16 vCPUs (AMD EPYC).", "BoltzTraP2, band interpolation and Boltzmann transport (15 atoms, 14 bands, 146 irreducible k-points): 5 s on 4 vCPUs (AMD EPYC).", "BoltzTraP2, band interpolation and search for valleys (15 atoms, 14 bands, 146 irreducible k-points): 2 s on 4 vCPUs (AMD EPYC).", "Together these used 15 vCPU-minutes."]}}